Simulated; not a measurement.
{"formula": "Ba5Sr4Mg", "space_group": "P4/mmm", "property": "electric field gradients and quadrupole couplings", "method": {"name": "r²SCAN", "program": "dft", "known_error": "In our tests on 74 crystals, none a known magnet or with a U, 83 quadrupole couplings lay typically 10% from the measured ones, but small ones can be far off, and in four salts with nearly degenerate d orbitals Fe's Mössbauer splittings were mostly 1.6 to 3 times too large."}, "notes": ["The gradients are for atoms at rest. Vzz is the tensor's principal value of largest size. A coupling is the size of eQVzz/h, for the isotope's tabulated quadrupole moment Q (Stone, IAEA, INDC(NDS)-0833, 2021). A site's number counts its element's sites in the structure's order."], "caution": "Some of these results are doubtful; see the notes after them.", "structure": {"cell": {"a": 4.283, "c": 31.727}, "sites": [["Ba", "1a", 0, 0, 0], ["Ba", "2g", 0, 0, 0.2142], ["Ba", "2g", 0, 0, 0.4304], ["Sr", "2h", 0.5, 0.5, 0.1058], ["Sr", "2h", 0.5, 0.5, 0.3206], ["Mg", "1d", 0.5, 0.5, 0.5]], "relaxed_in": "r²SCAN", "starting_structure": "a calculated one from the Alexandria database"}, "values": {"sites": {"Ba1": {"Vzz_1e21_V_per_m2": -2.33, "asymmetry": 0.0, "isotope": "137Ba", "quadrupole_coupling_size_MHz": 13.3, "highest_NQR_line_MHz": 6.63}, "Ba2": {"Vzz_1e21_V_per_m2": -2.95, "asymmetry": 0.0, "isotope": "137Ba", "quadrupole_coupling_size_MHz": 16.8, "highest_NQR_line_MHz": 8.42}, "Ba3": {"Vzz_1e21_V_per_m2": -2.01, "asymmetry": 0.0, "isotope": "137Ba", "quadrupole_coupling_size_MHz": 11.4, "highest_NQR_line_MHz": 5.72}, "Sr1": {"Vzz_1e21_V_per_m2": -0.84, "asymmetry": 0.0, "isotope": "87Sr", "quadrupole_coupling_size_MHz": 6.18, "highest_NQR_line_MHz": 1.03}, "Sr2": {"Vzz_1e21_V_per_m2": -0.83, "asymmetry": 0.0, "isotope": "87Sr", "quadrupole_coupling_size_MHz": 6.09, "highest_NQR_line_MHz": 1.01}, "Mg": {"Vzz_1e21_V_per_m2": 0.24, "asymmetry": 0.0, "Vzz_axis": "along c", "isotope": "25Mg", "quadrupole_coupling_size_MHz": 1.15, "highest_NQR_line_MHz": 0.344}}}, "ground_state": {"method": "r²SCAN", "program": "dft", "energy_above_hull_meV_per_atom": 14, "magnetic_order": "ferrimagnetic", "kind_of_order_is_decided_in_this_method": false}, "notes_on_the_results": {"notes": ["The run for the nuclei lost most of the crystal's weak moments, so its values aren't those of the magnetic state.", "At Ba1, Ba2, Ba3, Sr1 and Sr2, a coarser mesh of k-points may change the gradient by up to a quarter, or by 0.04 × 10²¹ V/m² where it is small.", "The remaining notes are on the crystal's structure and ground state.", "DFT often gives a metal weak moments that the real one lacks, so this one's may not be real."]}, "run_times": {"this_property": ["r²SCAN single point with electric field gradients, 2 runs (10 atoms, spin-polarised): 3.0 min (324 k-points) and 6.2 min (784 k-points) on 16 vCPUs (AMD EPYC)."]}}